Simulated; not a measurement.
{"formula": "CaMgSi", "space_group": "Pnma", "property": "point defect", "of": {"defect": "B on Si's site"}, "method": {"name": "HSE06 supercell at one k-point, with the atoms held where r²SCAN left them after a search in PBEsol, and corrected for its size", "program": "VASP 6.6.1, with our DFT code for the band gap and the permittivities, and pydefect 0.10.1 for the correction", "known_error": "Only two deep acceptors' levels were checked, which were 0.06 and 0.13 eV deeper than measured."}, "notes": ["Only the nearest neighbours are listed, so longer bonds may be left out."], "caution": "Some of these results are doubtful; see the notes after them.", "values": {"host_band_gap_eV": 0.29, "stable_charges": [0, -1], "further_charges_may_be_stable": true, "transition_levels": [{"charges": "0/-1", "above_valence_band_eV": null, "below_conduction_band_eV": null}]}, "structure": {"cell": {"a": 7.473, "b": 4.426, "c": 8.272}, "sites": [["Ca", "4c", 0.0189, 0.25, 0.1811], ["Mg", "4c", 0.1435, 0.25, 0.5639], ["Si", "4c", 0.271, 0.25, 0.8861]], "relaxed_in": "r²SCAN", "starting_structure": "a measured one from the Crystallography Open Database"}, "ground_state": {"method": "r²SCAN", "program": "our DFT code", "energy_above_hull_meV_per_atom": 0, "magnetic_order": "none"}, "notes_on_the_results": {"notes": ["Charges from +1 to −1 were calculated, in a supercell of 48 atoms whose images lie 11.1 Å apart. There, at one mean-value k-point, away from Γ, VASP relaxed six defect structures with PBEsol, and then, with r²SCAN, the best at each charge that the defect held. A relaxation stops, often at its first step in the second functional, once it is predicted to gain under 4 meV more in the first or 8 meV in the second, and that gain is counted. One that runs out of steps may have up to 50 meV left. The size correction (after Kumagai and Oba) uses a static permittivity of 24 to 28 by axis, from our DFT code's perturbation theory with r²SCAN. That functional gives this crystal a direct gap of only 0.18 eV, so the permittivity is a rough one, from a coarse k-mesh that avoids the points of high symmetry.", "VASP then ran HSE06 on two of the defect's structures and on the perfect cell, with the atoms held. Those are the states that were stable in r²SCAN or might become so, and the hybrid hasn't tested any other charge. The valence-band top is the perfect cell's highest level, moved by r²SCAN's step from its k-point to the true top, and the gap of 0.3 eV is HSE06's by our DFT code.", "As the Fermi level rises through the gap, the defect's charge goes from 0 to −1. (0/−1) isn't settled: at a charge of 0, not every starting structure settled in the search for a distortion that traps its hole. It isn't known whether the defect can turn positive.", "Counting from the valence-band top, the study from r²SCAN's energies, in the same gap, has (0/−1) not settled.", "At a charge of −1, it has 4 Mg at 2.51 to 2.67 Å and 5 Ca at 2.96 to 3.21 Å, where Si had 4 Mg at 2.73 to 2.83 Å and 5 Ca at 3.08 to 3.20 Å.", "These further numbers aren't settled. By HSE06's own states, at 0 and −1, (0/−1) lies 0.00 eV inside the valence band. The energy of so spread a hole depends on the cell. At its one k-point, the perfect crystal's highest filled level lies 0.34 eV below the valence-band top, and the hole gains up to 0.12 eV by exchange with itself.", "The remaining notes are on the crystal's structure and ground state.", "Learned potentials relaxed some other structures of this formula and put them higher, and DFT didn't calculate them, so one may still be lower.", "In r²SCAN, a gap as narrow as this crystal's is often half the real one, or less."]}, "run_times": {"this_property": ["Our DFT code, r²SCAN single point (12 atoms, 45 k-points): 5 s on 4 vCPUs (AMD EPYC).", "Our DFT code, HSE06 single point with band energies, 3 runs (12 atoms, 54 k-points): from 68 s (bands at 2 k-points) to 87 s (bands at 4 k-points) on 16 vCPUs (AMD EPYC), summing to 3.8 min.", "Our DFT code, r²SCAN single point with band energies (12 atoms, 72 k-points, bands at 4 k-points): 8 s on 4 vCPUs (AMD EPYC).", "Our DFT code, r²SCAN DFPT permittivity and Born charges with their ground state (12 atoms, 45 k-points): 84 s on 16 vCPUs (AMD EPYC).", "Our DFT code, r²SCAN DFPT Γ-point phonons with their ground state (12 atoms, 45 k-points): 5.2 min on 16 vCPUs (AMD EPYC).", "pydefect, finite-size charge corrections, 6 runs: 2 to 3 s each on 4 vCPUs, summing to 13 s.", "Its runs, timed or not, include those on the perfect crystal, and the semilocal search for the defect's structures."]}}